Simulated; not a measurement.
{"title": "The resistivity that dilute O adds to Al5Mo", "method": "Plane-wave PAW DFT in our DFT code, at 570 eV with a Fermi–Dirac smearing of 0.1 eV. In a small cell of 96 sites, r²SCAN relaxed each defect from one or more shaken starts with no symmetry, and the lowest end was searched for lower electronic and magnetic states in each functional but LAK, which is run without spin, and only where r²SCAN finds no moment. A moment that gains under 0.01 eV is dropped. That form, and up to two within 0.2 eV of it, were then relaxed with their symmetry held in a large cell of 192 sites at the crystal's own lattice, which chose between them. The resistivity is that of a lone defect in the infinite metal, to all orders in the large cell's self-consistent potential (on 3×3×3 k-points), and is averaged over its equivalent sites and orientations. One at.% is one defect for each 100 of the crystal's atoms. At the Al site 12c and the Al site 18e, a separate search in that small cell began with the guest in holes beside the empty site, or in the place of an unlike neighbour that had moved onto it. A few of its lowest new ends were further starts, and were ranked in the large cell too. One is taken if it's lower by about 0.02 eV or more. PBEsol, RPBE and LAK take the same structure, scaled to their own volume of the crystal. It's the cold, dilute limit, with no phonons, clusters or Kondo effect, and with no spin–orbit coupling unless that is named.", "our tests": "In our r²SCAN tests on about ten symmetric defects in six good metals, a denser mesh or a smearing of 0.04 eV changed the resistivity by at most 2%, and a cell of half the size by at most 4% (or 5% for one very weak scatterer). On 28 impurities' places, about twice as many fresh starts of the same kinds found nothing lower by more than about 0.01 eV, but other kinds of start often did. The functionals' spread is no bound on the error. Every guest between the sites also had a separate search, which began with it in a host atom's place. That found a lower form for about one in twelve, all in compounds, and their records give that form or tell of it. About half of all the guests between the sites also had a wider search in VASP, which led to a form lower than ours for about 4% of them, so some of the rest probably have one too. Where H, B, C, N, O, F, P, S, Cl or Ar stands for a host atom, it was also searched from farther off that site. That found a lower form or pair at about one site in five, as their records say. Other guests had that search only in a few roomy hosts. About 600 of the searched sites also had a wider search in VASP, which led to a still lower form or pair at about 4% of them, so some of the rest probably have one too.", "lab check": "This method passed its lab check on elemental metals. The main method differed from the measured residual resistivities of 67 solutes and vacancies, in 12 elemental metals, by 30% on average, where our limit for passing is 35%. The 6 vacancies were off by a factor of 1.6 on average (5 too high), and the 12 solutes in cobalt by a factor of 1.6 on average (11 too low). The worst was a magnetic solute, too low by a factor of 4.9 in r²SCAN, but within a quarter in three other functionals. The main method differed from 6 less certain values, among them Ru's only two, by a factor of 2.3 on average. We found no measurement for Rh, Ir or a compound.", "host": {"formula": "Al5Mo", "structure": "space group R-3c", "space group": "R-3c (167)", "a, b and c in r²SCAN, Å": [4.904, 4.904, 26.216]}, "defects": [{"defect": "O between the sites", "the added resistivity in the dilute limit, in µΩ·cm per at.%, as a mean over directions": {"r²SCAN": 21.8, "PBEsol": 22.3, "RPBE": 22.6, "LAK": 21.4}, "the methods' range, as % of their mean": 5, "that resistivity along each axis, in r²SCAN": {"a": 26.7, "c": 11.9}, "that resistivity from the small cell, in r²SCAN": {"relaxed": 22.6}, "the relaxed defect, in r²SCAN": {"nearest atoms' distances from it, Å (and those of their sites in the perfect crystal)": ["3 Al at 1.86 (1.68)", "2 Al at 2.11 (2.12)"], "largest move of a host atom, Å": 0.18, "swelling of the crystal at a fixed number of sites, Å³, from the stress": 6.5}, "search": {"starts": 8, "of which ended in this form": 2, "next lowest ends, in r²SCAN": [{"eV higher, in the small cell": 0.84, "nearest atoms": {"Al": 4}, "shortest distance, Å": 1.82}, {"eV higher, in the small cell": 1.4, "nearest atoms": {"Al": 3, "Mo": 1}, "shortest distance, Å": 1.77}, {"eV higher, in the small cell": 1.62, "nearest atoms": {"Al": 3}, "shortest distance, Å": 1.77}]}}, {"defect": "O in a hole 2.3 Å from a vacancy on the Al site 12c", "the added resistivity in the dilute limit, in µΩ·cm per at.%, as a mean over directions": {"r²SCAN": 27.5, "PBEsol": 28.1, "RPBE": 28.5, "LAK": 27.2}, "the methods' range, as % of their mean": 5, "that resistivity along each axis, in r²SCAN": {"a": 30.7, "c": 21.3}, "that resistivity from the small cell, in r²SCAN": {"relaxed": 27.2, "with the host's atoms left on their sites": 30.7}, "the relaxed defect, in r²SCAN": {"nearest atoms' distances from it, Å (and those of their sites in the perfect crystal)": ["3 Al at 1.82 (1.69)", "1 Al at 1.92 (1.98)"], "largest move of a host atom, Å": 0.16, "distance from the site's middle, Å": 2.27, "swelling of the crystal at a fixed number of sites, Å³, from the stress": 4.4}, "search": {"starts": 7, "of which ended in this form": 1, "next lowest ends, in r²SCAN": [{"eV higher, in the large cell": 1.3, "nearest atoms": {"Al": 4, "Mo": 1}, "shortest distance, Å": 1.87}, {"eV higher, in the small cell": 1.6, "nearest atoms": {"Al": 2, "Mo": 1}, "shortest distance, Å": 1.75}, {"eV higher, in the small cell": 3.63, "nearest atoms": {"Al": 2, "Mo": 2}, "shortest distance, Å": 1.76}]}}, {"defect": "O bound to a vacancy on the Al site 18e", "the added resistivity in the dilute limit, in µΩ·cm per at.%, as a mean over directions": {"r²SCAN": 31.2, "PBEsol": 31.7, "RPBE": 32.4, "LAK": 30.9}, "the methods' range, as % of their mean": 5, "that resistivity along each axis, in r²SCAN": {"a": 34.8, "c": 24.1}, "that resistivity from the small cell, in r²SCAN": {"relaxed": 32.3, "with the host's atoms left on their sites": 39.3}, "the relaxed defect, in r²SCAN": {"nearest atoms' distances from it, Å (and those of their sites in the perfect crystal)": ["2 Al at 1.83 (1.66)", "2 Al at 1.93 (2.13)"], "largest move of a host atom, Å": 0.27, "distance from the site's middle, Å": 1.74, "swelling of the crystal at a fixed number of sites, Å³, from the stress": 0.6}, "search": {"starts": 9, "of which ended in this form": 1, "next lowest ends, in r²SCAN": [{"eV higher, in the large cell": 0.84, "nearest atoms": {"Al": 3}, "shortest distance, Å": 1.78}, {"eV higher, in the small cell": 1.26, "nearest atoms": {"Al": 3, "Mo": 1}, "shortest distance, Å": 1.83}, {"eV higher, in the small cell": 1.36, "nearest atoms": {"Al": 3, "Mo": 1}, "shortest distance, Å": 1.79}]}}, {"defect": "O bound to a vacancy on the Mo site", "the added resistivity in the dilute limit, in µΩ·cm per at.%, as a mean over directions": {"r²SCAN": 104.0, "PBEsol": 105.0, "RPBE": 107.0, "LAK": 107.0}, "the methods' range, as % of their mean": 3, "that resistivity along each axis, in r²SCAN": {"a": 113.0, "c": 87.0}, "that resistivity from the small cell, in r²SCAN": {"relaxed": 99.1, "with the host's atoms left on their sites": 91.9}, "the relaxed defect, in r²SCAN": {"nearest atoms' distances from it, Å (and those of their sites in the perfect crystal)": ["3 Al at 1.81 (1.62)", "1 Al at 1.94 (2.05)"], "largest move of a host atom, Å": 0.2, "distance from the site's middle, Å": 2.38, "swelling of the crystal at a fixed number of sites, Å³, from the stress": 8.8}, "search": {"starts": 9, "of which ended in this form": 2, "next lowest ends, in r²SCAN": [{"eV higher, in the small cell": 0.26, "nearest atoms": {"Al": 3}, "shortest distance, Å": 1.78}, {"eV higher, in the small cell": 0.33, "nearest atoms": {"Al": 4}, "shortest distance, Å": 1.83}, {"eV higher, in the small cell": 0.56, "nearest atoms": {"Al": 4}, "shortest distance, Å": 1.83}]}}], "where it sits": {"about": "Each place's energy over the lowest one's, in eV, with any host atom that it replaces returned to the crystal. Vibrations are left out, and this doesn't say how much dissolves. The energies depend on the host's chemical potentials, and are given at the two outer bounds, where one of its own point defects costs nothing. A compound that forms a second phase first can stop an eV or more short of either. A functional is left out if those defects lack it, or if in it they would form by themselves. A place that is lowest at both bounds is lowest at any composition, and otherwise these don't settle it.", "at the bound that is rich in Al": {"between the sites": {"r²SCAN": 0.0, "PBEsol": 0.0, "RPBE": 0.0}, "in a hole 2.3 Å from a vacancy on the Al site 12c": {"r²SCAN": 0.98, "PBEsol": 1.06, "RPBE": 0.82}, "bound to a vacancy on the Al site 18e": {"r²SCAN": 0.82, "PBEsol": 0.84, "RPBE": 0.68}, "bound to a vacancy on the Mo site": {"r²SCAN": 0.12, "PBEsol": 0.23, "RPBE": 0.05}}, "at the bound that is rich in Mo": {"between the sites": {"r²SCAN": 0.0, "PBEsol": 0.0, "RPBE": 0.0}, "in a hole 2.3 Å from a vacancy on the Al site 12c": {"r²SCAN": 0.43, "PBEsol": 0.54, "RPBE": 0.32}, "bound to a vacancy on the Al site 18e": {"r²SCAN": 0.27, "PBEsol": 0.33, "RPBE": 0.18}, "bound to a vacancy on the Mo site": {"r²SCAN": 2.85, "PBEsol": 2.8, "RPBE": 2.52}}, "halfway between those": {"between the sites": {"r²SCAN": 0.0, "PBEsol": 0.0, "RPBE": 0.0}, "in a hole 2.3 Å from a vacancy on the Al site 12c": {"r²SCAN": 0.71, "PBEsol": 0.8, "RPBE": 0.57}, "bound to a vacancy on the Al site 18e": {"r²SCAN": 0.55, "PBEsol": 0.59, "RPBE": 0.43}, "bound to a vacancy on the Mo site": {"r²SCAN": 1.48, "PBEsol": 1.51, "RPBE": 1.28}}}, "series": ["The resistivity of O between the sites in conductors for wiring", "The resistivity of foreign atoms between the sites of Al5Mo", "The resistivity of O in place of an atom in conductors for wiring", "The resistivity of foreign atoms on the Al site 12c of Al5Mo", "The resistivity of foreign atoms on the Al site 18e of Al5Mo", "The resistivity of foreign atoms on the Mo site of Al5Mo"], "structures, in r²SCAN": {"crystal": {"primitive vectors, Å": [[-4.9036, 0.0, 0.0], [2.4518, -4.2467, 0.0], [2.4518, 1.4156, 8.7385]], "atoms, Å": ["Al 0 -2.8311 0.0601", "Al -1.6847 0 6.5539", "Al 1.6847 -2.8311 2.1846", "Al 0 -2.8311 4.3092", "Al -0.8423 -1.3721 2.1846", "Al 0 0 8.6784", "Al 0.8423 -1.459 6.5539", "Al 0 0 4.4294", "Al -3.2941 -0.0434 2.1846", "Al 3.2941 -2.7877 6.5539", "Mo 2.4518 -1.4156 4.3693", "Mo 0 0 0"], "supercell, in primitive vectors": [[2, -1, 1], [-2, -1, 1], [-2, -3, -1]]}, "O between the sites": {"place in the crystal, Å": [0.0, 0.0, 6.554], "nearest atoms, from there": ["O 0 0 0", "Al 0.931 1.612 0", "Al -1.861 0 0", "Al 0.931 -1.612 0", "Al 0 0 2.106", "Al 0 0 -2.106", "Al -1.615 -2.797 0", "Al -1.615 2.797 0", "Al 3.229 0 0", "Al 2.438 -1.402 2.238", "Al -2.433 -1.41 2.238", "Al 2.438 1.402 -2.238", "Al -2.433 1.41 -2.238", "Al -0.005 2.812 2.238", "Al -0.005 -2.812 -2.238", "Mo 2.476 1.435 2.202", "Mo -2.48 1.427 2.202", "Mo 0.005 -2.861 2.202", "Mo -2.48 -1.427 -2.202", "Mo 0.005 2.861 -2.202", "Mo 2.476 -1.435 -2.202", "Al -4.105 1.49 0.012", "Al 0.762 4.3 -0.012", "Al 3.343 2.81 0.012", "Al -4.105 -1.49 -0.012", "Al 0.762 -4.3 0.012", "Al 3.343 -2.81 -0.012"]}, "O in a hole 2.3 Å from a vacancy on the Al site 12c": {"place of the site that lost its atom, Å": [0.0, -2.831, 0.06], "nearest atoms, from there": ["O 0 0 2.267", "Al 0.723 1.408 -2.17", "Al -1.581 -0.078 -2.17", "Al 0.858 -1.331 -2.17", "Al -0.916 -1.551 2.02", "Al 1.801 -0.018 2.02", "Al -0.885 1.569 2.02", "Al 2.361 1.373 -0.13", "Al -2.369 1.359 -0.13", "Al 0.008 -2.731 -0.13", "Mo -2.586 -1.494 -0.082", "Mo 2.586 -1.493 -0.082", "Mo -0.001 2.986 -0.082", "Al -3.221 0 2.099", "Al 1.611 -2.79 2.099", "Al 1.61 2.79 2.099", "Al -1.611 2.882 -2.233", "Al 3.301 -0.046 -2.233", "Al -1.691 -2.836 -2.233", "Al 0 0 4.188", "Mo 0 0 -4.396", "Al -0.764 -4.267 2.121", "Al -3.314 2.795 2.121", "Al 4.078 1.472 2.121", "Al -3.336 -2.823 2.122", "Al 4.113 -1.478 2.122", "Al -0.777 4.301 2.122"]}, "O bound to a vacancy on the Al site 18e": {"place of the site that lost its atom, Å": [-1.685, 0.0, 6.554], "nearest atoms, from there": ["O 1.736 0 0", "Al 1.516 0.018 1.914", "Al 1.516 -0.018 -1.914", "Al 0.08 -2.664 -0.017", "Al 0.08 2.664 0.017", "Al -2.283 1.4 0.02", "Al -2.283 -1.4 -0.02", "Al -0.766 -1.341 2.206", "Al -0.766 1.341 -2.206", "Mo -0.827 1.481 2.287", "Mo -0.827 -1.481 -2.287", "Al 2.632 1.597 -0.001", "Al 2.632 -1.597 0.001", "Al -3.209 0.015 2.121", "Al -3.209 -0.015 -2.121", "Al 1.674 2.794 2.24", "Al 1.674 -2.794 -2.24", "Mo 1.679 -2.853 2.195", "Mo 1.679 2.853 -2.195", "Al 0.836 1.375 4.365", "Al 0.908 -1.402 4.342", "Al 0.908 1.402 -4.342", "Al 0.836 -1.375 -4.365", "Al -1.621 0.045 4.39", "Al -1.621 -0.045 -4.39", "Al -0.762 -4.217 2.102", "Al -0.762 4.217 -2.102", "Al 4.925 0 0"]}, "O bound to a vacancy on the Mo site": {"place in the crystal, Å": [2.452, -1.416, 4.369], "nearest atoms, from there": ["O 0 0 2.376", "Al -0.736 -1.397 -2.133", "Al 1.578 0.061 -2.133", "Al -0.842 1.336 -2.133", "Al -1.79 -0.062 2.105", "Al 0.949 -1.519 2.105", "Al 0.841 1.581 2.105", "Al -0.005 2.888 -0.069", "Al -2.499 -1.448 -0.069", "Al 2.503 -1.44 -0.069", "Al -0.006 -2.893 0.064", "Al -2.502 1.452 0.064", "Al 2.508 1.441 0.064", "Al 1.576 -2.829 -2.158", "Al 1.662 2.78 -2.158", "Al -3.238 0.05 -2.158", "Al -1.687 -2.799 2.16", "Al -1.58 2.86 2.16", "Al 3.267 -0.062 2.16", "Al 0 0 4.312", "Al 0 0 -4.364", "Al -0.86 -4.209 -2.197", "Al -3.215 2.85 -2.197", "Al 4.075 1.359 -2.197", "Al 3.284 -2.895 2.207", "Al 0.865 4.291 2.207", "Al -4.149 -1.396 2.207"]}}, "run_times": ["r²SCAN relaxation of the perfect crystal in our DFT code (12 atoms): 57 s on 8 vCPUs (AMD EPYC).", "r²SCAN relaxations from several starts, without symmetry, in our DFT code, 6 runs (96 to 97 atoms): 348 to 2,512 s each on 16 vCPUs (AMD EPYC, Intel Xeon, Intel Xeon 6975P-C, Intel Xeon Platinum 8488C).", "r²SCAN search for lower electronic states in our DFT code, 4 runs (96 to 97 atoms): 392 to 1,306 s each on 16 vCPUs (AMD EPYC, Intel Xeon).", "PBEsol stresses of the perfect crystal, for its volume, in our DFT code (12 atoms): 118 s on 8 vCPUs (AMD EPYC).", "PBEsol search for lower electronic states in our DFT code, 4 runs (96 to 97 atoms): 146 to 373 s each on 16 vCPUs (AMD EPYC, Intel Xeon).", "RPBE stresses of the perfect crystal, for its volume, in our DFT code (12 atoms): 119 s on 8 vCPUs (AMD EPYC).", "RPBE search for lower electronic states in our DFT code, 4 runs (96 to 97 atoms): 160 to 536 s each on 16 vCPUs (AMD EPYC, Intel Xeon).", "r²SCAN relaxation in our DFT code, 6 runs (192 to 193 atoms): 131 to 1,218 s each on 16 vCPUs (AMD EPYC, Intel Xeon, Intel Xeon 6975P-C).", "r²SCAN residual resistivity in our DFT code, 11 runs (96 to 193 atoms): 206 to 690 s each on 16 vCPUs (AMD EPYC, AMD EPYC 9755, Intel Xeon, Intel Xeon 6975P-C).", "PBEsol residual resistivity in our DFT code, 4 runs (192 to 193 atoms): 235 to 498 s each on 16 vCPUs (AMD EPYC, AMD EPYC 9755, Intel Xeon).", "RPBE residual resistivity in our DFT code, 4 runs (192 to 193 atoms): 249 to 477 s each on 16 vCPUs (AMD EPYC, AMD EPYC 9755, Intel Xeon 6975P-C).", "LAK stresses of the perfect crystal, for its volume, in our DFT code (12 atoms): 163 s on 8 vCPUs (Intel Xeon).", "LAK residual resistivity in our DFT code, 4 runs (192 to 193 atoms): 293 to 560 s each on 16 vCPUs (AMD EPYC, Intel Xeon).", "r²SCAN single point on the perfect supercell in our DFT code, 2 runs (96 to 192 atoms): 33 to 34 s each on 16 vCPUs (AMD EPYC).", "PBEsol single point on the perfect supercell in our DFT code (192 atoms): 24 s on 16 vCPUs (AMD EPYC).", "RPBE single point on the perfect supercell in our DFT code (192 atoms): 48 s on 16 vCPUs (Intel Xeon).", "r²SCAN stresses of the perfect crystal, for its volume, in our DFT code (12 atoms): 168 s on 8 vCPUs (Intel Xeon)."]}